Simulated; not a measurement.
{"formula": "TiTa3Fe4", "space_group": "P4/mmm", "property": "relaxed structure and formation energy", "method": {"name": "r²SCAN", "program": "dft", "known_error": "On magnetic metals in our tests, it missed measured formation enthalpies by 0.08 eV per atom and volumes by 2% on average. Its competing phases and elements may have used any of our builds. Put on one zero, their energies agreed within 0.13 meV per atom in nine of ten, but about one magnetic run in fifty ended in another state."}, "notes": ["A learned potential took the relaxation's first steps, and DFT finished it. No distortion of lower symmetry was looked for, except any that an order of spins or orbitals brings, so the crystal may be unstable against one.", "The values with spin–orbit coupling rest on a further run, with no atom moved and the spins started along c. All the others leave it out.", "The hull is built from a list of measured and predicted phases of these elements, in the same method. Most of those were relaxed by a learned potential and then loosely by DFT, which in a few left the potential's cell as it was.", "In our tests the cohesive energies of 22 transition metals missed by 0.4 eV per atom on average, and a compound carries its elements' errors in proportion.", "The states at the Fermi level are averaged over about 0.1 eV.", "A label such as Ta1 counts that element's sites, in the structure's order.", "The formation energy is relative to ω-Ti (lower in r²SCAN than its usual form), bcc Ta and ferromagnetic bcc Fe.", "Our list of phases has no other structure of this formula, so none was compared.", "r²SCAN puts the magnetic metals Cr, Fe and Co too low in energy beside many of their compounds, so one that has been made can seem unstable, most of all where that element is among its competing phases. In our tests, the formation energies of CoSb, Co₂P, Zr₂Co, HfCo₂, FeGe, FeSi and Cr₃Si lay about 0.1 to 0.2 eV per atom above measured ones, but those of Pt's alloys with Cr or Fe (CrPt₃, FePt, FePt₃ and Fe₃Pt) lay about as far below.", "r²SCAN can give a metal moments that are too large, or that the real one lacks, and can choose the wrong order."], "structure": {"cell": {"a": 3.042, "c": 12.168}, "sites": [["Ti", "1a", 0, 0, 0], ["Ta", "1b", 0, 0, 0.5], ["Ta", "2g", 0, 0, 0.2464], ["Fe", "2h", 0.5, 0.5, 0.1229], ["Fe", "2h", 0.5, 0.5, 0.3733]], "relaxed_in": "r²SCAN", "before_relaxation": {"source": "a calculated one from the Alexandria database", "space_group": "P4/mmm", "cell": {"a": 3.038, "c": 12.175}, "sites": [["Ti", "1a", 0, 0, 0], ["Ta", "1b", 0, 0, 0.5], ["Ta", "2g", 0, 0, 0.2456], ["Fe", "2h", 0.5, 0.5, 0.1209], ["Fe", "2h", 0.5, 0.5, 0.3722]]}}, "values": {"formation_energy_eV_per_atom": -0.089, "energy_above_hull_meV_per_atom": 42, "cohesive_energy_eV_per_atom": 5.99, "band_gap_eV": 0.0, "states_at_fermi_level_per_eV_per_atom": 0.56, "unenhanced_sommerfeld_coefficient_mJ_per_K2_per_mol_of_atoms": 1.31, "density_g_per_cm3": 12.0, "volume_Å3_per_atom": 14.08, "magnetic_order": "ferrimagnetic", "kind_of_order_is_decided_in_this_method": true, "net_moment_μB_per_formula_unit": 3.02, "formation_energy_with_spin_orbit_eV_per_atom": -0.099, "band_gap_with_spin_orbit_eV": 0.0, "states_at_fermi_level_with_spin_orbit_per_eV_per_atom": 0.56, "dimensions_of_bonding": 3, "is_polar": false, "nearest_neighbours_Å": {"Ta–Fe": 2.62, "Ti–Fe": 2.62}, "neighbours": {"Ti": "8 Fe at 2.62 Å, 2 Ta at 3.00 Å and 4 Ti at 3.04 Å", "Ta1": "8 Fe at 2.65 Å and 6 Ta (4 at 3.04 and 2 at 3.09 Å)", "Ta2": "8 Fe (4 at 2.62 and 4 at 2.65 Å), 1 Ti at 3.00 Å and 5 Ta (4 at 3.04 and 1 at 3.09 Å)", "Fe1": "4 Ti at 2.62 Å, 4 Ta at 2.62 Å and 6 Fe (1 at 2.99, 4 at 3.04 and 1 at 3.05 Å)", "Fe2": "8 Ta at 2.65 Å and 6 Fe (4 at 3.04, 1 at 3.05 and 1 at 3.08 Å)"}, "lowest_mixture_of_other_formulas": [{"formula": "Ta7Fe6", "space_group": "R-3m", "share_of_atoms": 0.542, "formation_energy_eV_per_atom": -0.089, "structure_is_from": "the Materials Project"}, {"formula": "TiFe2", "space_group": "Fd-3m", "share_of_atoms": 0.375, "formation_energy_eV_per_atom": -0.218, "structure_is_by_analogy": true}, {"formula": "Ta", "space_group": "P-42_1m", "share_of_atoms": 0.083, "formation_energy_eV_per_atom": -0.01, "lies_below_the_elements_reference": true, "structure_is_from": "the Materials Project"}], "energy_above_that_mixture_meV_per_atom": 42}, "notes_on_the_results": {"notes": ["The TiFe₂ in the mixture lies 7 meV per atom below a measured form, which is in space group P6_3/mmc (COD 1539904)."]}, "run_times": {"relaxation_and_ground_state": ["The learned potential PET-OMat, first guess at the structure, which DFT may not use (8 atoms): 6 s on 4 vCPUs (AMD EPYC).", "r²SCAN single point, 5 runs (spin-polarised): from 24 s (8 atoms, 98 k-points) to 89 s (16 atoms, 200 k-points, light settings) on 4 vCPUs (AMD EPYC), summing to 4.2 min.", "r²SCAN single point, 2 runs (16 atoms, spin-polarised, light settings): 25 s (200 k-points) and 31 s (196 k-points) on 16 vCPUs (AMD EPYC).", "r²SCAN relaxation, 5 runs (spin-polarised): from 12 s (8 atoms, 324 k-points, 6 steps) to 22 s (16 atoms, 180 k-points, 6 steps) on 16 vCPUs (AMD EPYC), summing to 86 s.", "r²SCAN single point, 24 runs: from 9 s (8 atoms, 392 k-points, light settings) to 89 s (16 atoms, 200 k-points, spin-polarised, light settings) on 4 vCPUs (AMD EPYC), summing to 10 min.", "r²SCAN single point, 13 runs (16 atoms, spin-polarised): from 12 s (196 k-points, light settings) to 35 s (384 k-points) on 16 vCPUs, summing to 4.5 min.", "r²SCAN single point with band energies (8 atoms, 768 k-points, bands at 196 k-points, spin-polarised): 19 s on 16 vCPUs (AMD EPYC).", "r²SCAN single point with density of states (8 atoms, 200 k-points, 1,600-point k-mesh for the density of states, spin-polarised): 12 s on 16 vCPUs (AMD EPYC).", "r²SCAN+SOC single point with density of states (8 atoms, 200 k-points, 1,600-point k-mesh for the density of states): 34 s on 16 vCPUs (AMD EPYC).", "Together these used 3.1 vCPU-hours."]}}